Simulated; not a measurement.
{"formula": "RbMgF3", "space_group": "P6_3/mmc", "property": "point defect", "of": {"defect": "Cu on Mg's site", "site": ["Mg", "4f", "1/3", "2/3", 0.6528]}, "method": {"name": "r²SCAN supercell at one k-point, searched from several starting structures in PBEsol, corrected for its size, and set against HSE06's band edges", "program": "VASP 6.6.1, with our DFT code for the band edges and the permittivity, and pydefect 0.10.1 for the correction", "known_error": "Twenty-nine levels of Ti to Cu, nearly all in tetrahedral semiconductors, were 0.2 eV from measured ones on average, but both in gaps of over 3.5 eV were 0.8 too high; formation energies were 0.5 eV off for Schottky and Frenkel pairs, nearly all in halides, and a like calculation of neutral oxygen vacancies was 0.8 eV off."}, "notes": ["Each charge's spin was chosen at a k-point that splits degenerate levels, and in PBEsol unless another came close there, so a higher one may be the true one. Only the nearest neighbours are listed, so longer bonds may be left out.", "The remaining notes are on the crystal's structure and ground state.", "The gap of a halide in r²SCAN is typically 25 to 35% too narrow, by our tests."], "caution": "Some of these results are doubtful; see the notes after them.", "values": {"stable_charges": null, "transition_levels": null, "formation_energy_with_fermi_level_at_valence_band_top_eV": null, "formation_energy_with_fermi_level_in_mid_gap_eV": null}, "structure": {"cell": {"a": 5.827, "c": 14.191}, "sites": [["Rb", "2b", 0, 0, 0.25], ["Rb", "4f", "1/3", "2/3", 0.0977], ["Mg", "2a", 0, 0, 0], ["Mg", "4f", "1/3", "2/3", 0.6528], ["F", "6h", 0.5202, 0.0404, 0.25], ["F", "12k", 0.1659, 0.3318, 0.5797]], "relaxed_in": "r²SCAN", "starting_structure": "a calculated one from the Materials Project"}, "ground_state": {"method": "r²SCAN", "program": "our DFT code", "energy_above_hull_meV_per_atom": 0, "magnetic_order": "none"}, "notes_on_the_results": {"notes": ["Charges from +1 to −3 were calculated, in a supercell of 90 atoms whose images lie 10.1 Å apart. There, at one mean-value k-point, away from Γ, VASP relaxed 19 defect structures with PBEsol, and then, with r²SCAN, the best at each charge that the defect held. A relaxation stops, often at its first step in the second functional, once it is predicted to gain under 4 meV more in the first or 8 meV in the second, and that gain is counted. One that runs out of steps may have up to 50 meV left. The size correction (after Kumagai and Oba) uses a static permittivity of 5.6 to 6.0 by axis. Of two sites it is on the one that is lowest at a charge of −1, by 0.17 eV in PBEsol. Its other charges were started only there, and on another site its levels may differ.", "The band edges are HSE06's, by our DFT code, 9.3 eV apart. Aligned by the mean electrostatic potential, HSE06's valence-band top lies 1.10 eV below r²SCAN's, and its conduction-band bottom 0.19 eV above r²SCAN's, whose gap is 8.00 eV with the supercell's settings. Unless it is said below, a deep level stays put while those edges move, so its depth changes by that edge's shift.", "The defect's levels aren't settled, since at a charge of +1 a run didn't finish or didn't settle.", "The study goes on without counting those runs of the defect, so none of the numbers below is settled. As the Fermi level rises through the gap, the defect's charge goes from +1 to 0, then −1. (+1/0) lies 2.52 eV above the valence-band top and 6.78 eV below the conduction-band bottom. (0/−1) lies 5.83 eV above the valence-band top and 3.46 eV below the conduction-band bottom.", "At a charge of −1, it has 6 F at 2.14 to 2.28 Å, where Mg had 6 F at 1.98 to 2.02 Å. At a charge of 0, with one unpaired electron and 78% of the atoms' spin on one Cu, it has 6 F at 1.95 to 2.21 Å, where Mg had 6 F at 1.98 to 2.02 Å. At a charge of +1, with two unpaired electrons and 58% of the atoms' spin on one Cu, it has 6 F at 1.91 Å, where Mg had 6 F at 1.98 to 2.02 Å.", "Formation energy, not settled: 0.37 eV with the Fermi level in mid-gap (−2.15 eV at the valence-band top and −3.09 eV at the conduction-band bottom), under the conditions of growth that favour the defect most, with chemical potentials, counted from the elements at 0 K, of 0.00 eV for Cu and −5.79 eV for Mg, in equilibrium with solid RbCuF₃ from the Materials Project. Where the energy is below zero, the defect would form until it had moved the Fermi level.", "At a charge of −1 the defect can capture a hole from the valence-band top, which frees 5.83 eV. Its luminescence isn't settled, since its levels aren't, so these numbers are only for information. The atoms then move, by 3.6 amu^½ Å in mass-weighted distance, and give 1.84 eV to phonons, so the emission peaks at 3.99 eV. Of that relaxation, 0.51 eV is the correction for the cell's size, mostly for the ions' polarisation beyond it. The motion and its forces are only those within the cell. By the forces that set off that motion, the phonons' mean energy is 45 meV, and so the Huang–Rhys factor is 41. That makes the band 0.68 eV wide at half its height in the cold, and 0.81 eV at 300 K. The two states' parabolas cross 2.2 eV up, which is the classical barrier to capture without light. Any error in HSE06's gap passes into these energies.", "At a charge of +1 at least one starting structure didn't settle, or rearranged the whole cell, and is left out. Where Cu has a partly filled d or f shell, its levels are less sure, since r²SCAN misplaces such a shell.", "Another form of this crystal is 4 meV per atom lower, so this one may be unstable to a distortion that this supercell can't hold."]}, "run_times": {"this_property": ["Our DFT code, r²SCAN single point (30 atoms, 32 k-points): 17 s on 4 vCPUs (AMD EPYC).", "Our DFT code, HSE06 single point (30 atoms, 32 k-points): 97 s on 16 vCPUs (AMD EPYC).", "Our DFT code, r²SCAN single point with band energies (30 atoms, 50 k-points, bands at 4 k-points): 20 s on 4 vCPUs (AMD EPYC).", "Our DFT code, r²SCAN DFPT Γ-point phonons, permittivity and Born charges with their ground state (30 atoms, 32 k-points, further k-points of its own for the field's response): 47 s on 16 vCPUs (AMD EPYC).", "pydefect, finite-size charge corrections, 20 runs: 2 to 3 s each on 4 vCPUs (AMD EPYC), summing to 49 s.", "Its runs, timed or not, include those on the perfect crystal, and any on an element, but not those behind its hull of competing phases."]}}